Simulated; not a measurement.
{"formula": "SrCa(O2)2", "space_group": "C2", "property": "surface energy and band edges", "of": {"face": "(1 0 0)", "termination": "O, with half a plane of O at 0.13 Å and SrCa at 1.66 Å beneath it as cut"}, "method": {"name": "r²SCAN on a slab, with HSE06 for the band edges that are marked so", "program": "dft", "known_error": "In our tests on ten faces, ionisation energies were on average 0.4 eV off in HSE06 and 0.8 in r²SCAN, and up to 1.1 and 1.7 too low (MgO), and seven faces' affinities 0.3 and 0.4 eV off on average, and up to 0.9 and 1.2; the surface energy is untested."}, "notes": ["The band edges are the crystal's own, and leave out the face's states in the gap.", "The cut isn't flat, but goes round some atoms.", "The cut breaks 22.3 Ca–O (2.38 to 2.44 Å) and 7.4 Sr–O (2.51 Å) bonds per nm², for the two new faces together.", "The slab is bare and stoichiometric. A learned potential (PET-OMat) chose its cut and starting positions, from which r²SCAN relaxed it, with its middle held. A reconstruction may have been missed.", "The remaining notes are on the crystal's structure and ground state.", "The gap in r²SCAN is typically 20 to 30% too narrow, by our tests."], "values": {"surface_energy_J_per_m2": 1.36, "ionisation_energy_eV": 6.76, "electron_affinity_eV": 3.18, "ionisation_energy_hse06_eV": 7.66, "electron_affinity_hse06_eV": 2.56, "gap_at_face_eV": 2.4, "filled_surface_states_above_valence_top_eV": 1.18, "tensile_surface_stress_averaged_over_directions_N_per_m": -1.0, "outer_atoms_move_out_from_slab_middle_A": {"O": -0.1}}, "structure": {"cell": {"a": 7.008, "b": 3.729, "c": 7.229, "beta": 118.41}, "sites": [["Sr", "2a", 0, 0, 0], ["Ca", "2b", 0, 0.2978, 0.5], ["O", "4c", 0.2298, -0.0021, 0.8198], ["O", "4c", 0.2502, 0.7995, 0.6507]], "relaxed_in": "r²SCAN", "starting_structure": "a calculated one from the Open Quantum Materials Database", "slab": {"atoms": 42, "thickness_A": 21.6, "surface_cell": {"a": 3.73, "b": 7.23, "gamma": 90.0}}}, "ground_state": {"method": "r²SCAN", "program": "dft", "energy_above_hull_meV_per_atom": 18, "magnetic_order": "none"}, "notes_on_the_results": {"notes": ["Another cut of this face gives 1.28 J/m²."]}, "run_times": {"this_property": ["The learned potential PET-OMat, first guess at the structure, which DFT may not use (6 atoms): 8 s on 4 vCPUs (AMD EPYC).", "The learned potential PET-OMat, screening and relaxations of candidate slabs, 4 runs (at most 128 atoms): from 66 s (1 face) to 4.5 min (15 faces) on 16 vCPUs (AMD EPYC), summing to 8.5 min.", "r²SCAN relaxation in a fixed cell (30 atoms, 15 k-points, cell with vacuum, 4 steps): 51 s on 4 vCPUs (Intel Xeon 6975P-C).", "r²SCAN single point, 3 runs: from 13 s (6 atoms, 144 k-points) to 25 s (30 atoms, 18 k-points, cell with vacuum) on 4 vCPUs, summing to 52 s.", "r²SCAN relaxation in a fixed cell, 8 runs (cell with vacuum): from 20 s (30 atoms, 15 k-points, 6 steps) to 68 s (54 atoms, 30 k-points, 5 steps) on 16 vCPUs (AMD EPYC), summing to 4.3 min.", "r²SCAN single point, 8 runs: from 15 s (36 atoms, 12 k-points, cell with vacuum) to 91 s (54 atoms, 75 k-points, cell with vacuum) on 16 vCPUs (AMD EPYC), summing to 4.6 min.", "r²SCAN single point, 6 runs: from 10 s (6 atoms, 144 k-points) to 39 s (30 atoms, 18 k-points, cell with vacuum) on 4 vCPUs (AMD EPYC), summing to 2.6 min.", "r²SCAN single point with band energies, 4 runs (cell with vacuum): from 51 s (42 atoms, 18 k-points, bands at 26 k-points) to 2.1 min (54 atoms, 75 k-points, bands at 21 k-points) on 16 vCPUs (AMD EPYC), summing to 4.8 min.", "r²SCAN single point with band energies, 2 runs (6 atoms, bands at 1 k-point): 5 s (64 k-points) and 6 s (98 k-points) on 4 vCPUs (AMD EPYC).", "HSE06 single point with band energies (6 atoms, 64 k-points, bands at 2 k-points): 8 s on 16 vCPUs (AMD EPYC).", "HSE06 single point, 4 runs (cell with vacuum): from 43 s (30 atoms, 8 k-points) to 2.2 min (36 atoms, 12 k-points) on 16 vCPUs (AMD EPYC), summing to 4.5 min.", "Together these used 7.4 vCPU-hours.", "These runs were for 5 cuts of its faces together."]}}